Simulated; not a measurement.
{"formula": "Y5Cu", "space_group": "P4/mmm", "property": "plasma frequency and Fermi velocity", "method": {"name": "r²SCAN", "program": "The DFT code and BoltzTraP2 26.3.1", "known_error": "In our tests on 28 metals, its plasma frequencies missed the measured ones by 13% in the median and were mostly too high, most of all in the magnets Fe and FeSn, at 1.7 and 2.6 times the measured."}, "notes": ["BoltzTraP2 interpolated the bands from 748 irreducible k-points. The sums over the Fermi surface are at 300 K, without spin–orbit coupling, averaged over magnetic domains. The plasma frequency is Drude's, unscreened. All electrons are taken to have one mean free path λ, which isn't calculated. Correlations that make electrons heavier are left out.", "These are the figures of the magnetic order that is given, and can change much with that order.", "The remaining notes are on the crystal's structure and ground state.", "r²SCAN can give a metal moments that are too large, or that the real one lacks, and can choose the wrong order."], "caution": "The crystal's structure or ground state is in some doubt; see the notes after the results.", "values": {"plasma_frequency_eV": 2.18, "rms_fermi_velocity_1e5_m_per_s": 2.17, "resistivity_times_mean_free_path_1e-16_ohm_m2": 24.8, "lowest_plasma_frequency_eV": 1.09, "highest_plasma_frequency_eV": 2.55, "resistivity_times_mean_free_path_along_best_axis_1e-16_ohm_m2": 18.4, "resistivity_times_mean_free_path_along_worst_axis_1e-16_ohm_m2": 78.8}, "structure": {"cell": {"a": 3.553, "c": 13.918}, "sites": [["Y", "1a", 0, 0, 0], ["Y", "2g", 0, 0, 0.38], ["Y", "2h", 0.5, 0.5, 0.1869], ["Cu", "1d", 0.5, 0.5, 0.5]], "relaxed_in": "r²SCAN", "starting_structure": "a calculated one from the Alexandria database"}, "ground_state": {"method": "r²SCAN", "program": "dft", "energy_above_hull_meV_per_atom": 59, "magnetic_order": "antiferromagnetic"}, "notes_on_the_results": {"notes": ["The plasma frequency is 2.55 eV in the ab plane and 1.09 along c, with a root mean square of 2.18. On their own k-mesh, these sums have 1.13 states per eV and atom at the Fermi level.", "The resistivity times λ is 18.4 × 10⁻¹⁶ Ω m² in the ab plane and 78.8 along c, with a harmonic mean of 24.8.", "The remaining notes are on the crystal's structure and ground state.", "In its magnetic order, a distortion shifts atoms by up to 0.01 Å, which is averaged out in the structure that is given."]}, "run_times": {"this_property": ["r²SCAN single point with band energies, 8 runs (12 atoms, 256 k-points, spin-polarised): from 82 s (bands at 51 k-points) to 3.0 min (bands at 320 k-points) on 16 vCPUs (AMD EPYC), summing to 18 min.", "BoltzTraP2, band interpolation and Boltzmann transport, 4 runs (12 atoms, 24 bands): from 4 s (51 irreducible k-points) to 7 s (748 irreducible k-points) on 4 vCPUs (AMD EPYC), summing to 22 s.", "Together these used 4.7 vCPU-hours."]}}